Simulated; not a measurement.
{"material": "Al0.75Sc0.25N with Be on 6.25% of the cation sites and compensating vacancies on 2.08% of the N sites, stress-free", "series": ["Wurtzites with 3 Be on cation sites and 1 anion vacancy, in a cell of 48 formula units, stress-free: the host changes", "Al0.75Sc0.25N with 3 X on cation sites and 1 anion vacancy, in a cell of 48 formula units, stress-free: the element X changes", "Al0.75Sc0.25N with 3n Be on cation sites and n anion vacancies, in a cell of 48 formula units, stress-free: the number n changes"], "method": "Plane-wave PAW DFT in our DFT code, with static nuclei, in a neutral periodic cell of 48 formula units, Al33Sc12Be3N47. Structures were searched with the learned potential PET-MAD, which also proposed the steps, and relaxed on r²SCAN+rVV10's forces at the k-point (¼, ¼, ¼). Values in r²SCAN, PBEsol and LDA are each relaxed again in that functional, on its own lattice, and HSE06's are single points on the r²SCAN+rVV10 structures. Energies, gaps and charges are taken on four k-points that include Γ, after a search for lower electronic states, which also tries spin in the main method, and in the others if the gap is narrow. A gap is between the last filled and the first empty level there, a defect's included. The smooth cutoff is centred at 570 eV, or 510 eV in HSE06. The cell's size and c/a are free, and it keeps its hexagonal shape. The cations are in one fixed quasi-random arrangement. Coordinations are Hoppe's effective ones, with their weighted bond lengths. The dopants' and vacancies' sites aren't searched again in the reversed state, so it can differ in energy.", "known_errors": ["The checks against measurements give mean differences, for r²SCAN+rVV10 unless another method is named. Our marks were set beforehand. A value's is in brackets, and changes between compositions or stresses have to be within 50% of their size, with 80% going the right way.", "The polarisation, against the remanent one of AlScN, AlBN, AlYN, AlGdN, GaScN and ZnMgO films: 7% off on 15 values (mark 10%); the changes are 37% off; 6 of 6 go the right way. This met our marks.", "The steepest slope of a uniform reversal's energy against its polarisation, in stress-free cells, against alloy films' coercive fields: 4.0 times as large on 9 values (mark 50%). This missed our marks. In clamped AlScN it's 6 times. Films switch by nuclei and moving walls.", "That slope's relative changes, against those of coercive fields: the changes are 39% off; 12 of 14 go the right way. This met our marks.", "Barriers have no measured values. Other dopants weren't checked, nor the effects of vacancies.", "VASP's r²SCAN+rVV10 differs by 1% on 6 barriers (of 228 meV per formula unit on average).", "In undoped crystals, on 24 barriers (of 409 meV per formula unit on average), the differences from the RPA are 3% for r²SCAN+rVV10, 4% for r²SCAN, 8% for PBEsol, 4% for LDA and 2% for HSE06.", "The free path is searched twice, the second time harder, and the lower sound one is kept. ", "Our DFT code warns that the Berry phases' mesh is coarse, but 2×2×4 k-points changed 7 polarisations by 0.2% at most.", "Another quasi-random arrangement of the dopants changed 12 uniform barriers by 4% on average, and 19 meV per formula unit at most."], "starting_state": {"r²SCAN+rVV10": {"a_A": 3.214, "c_A": 5.001, "c_over_a": 1.556, "mean_u": 0.3904, "least_and_most_buckling_of_a_column_A": [0.16, 0.77], "volume_per_cation_site_A3": 22.37, "by_element": {"Al": {"coordination": 3.9, "bond_A": 1.895, "bader_charge_e": 2.49}, "Sc": {"coordination": 4.0, "bond_A": 2.074, "bader_charge_e": 1.89}, "Be": {"coordination": 3.0, "bond_A": 1.726, "bader_charge_e": 1.73}, "N": {"coordination": 3.7, "bond_A": 1.91, "bader_charge_e": -2.34}}}, "gap_eV": {"r²SCAN+rVV10": 2.55, "HSE06": 3.36}}, "uniform_reversal": {"by the layered hexagonal structure": {"motion": "Each buckled layer flattens, and buckles the other way.", "no_band_to_a_reversed_state": "In r²SCAN+rVV10 the reversed state had 1 of its 24 columns turn back. It ended with a mean buckling of 0.52 Å the reversed way, 0 columns flat, and its atoms 0.14 Å rms sideways from their sites."}}, "run_times": ["one route's r²SCAN+rVV10 relaxations and elastic bands in our DFT code, with starts and steps from PET-MAD (95 atoms): 506 s on 8 vCPUs (Intel Xeon).", "r²SCAN+rVV10 single points in our DFT code, with a search for lower electronic states and Bader charges (95 atoms): 1,672 s on 8 vCPUs (Intel Xeon).", "the phases, bands and saddle relaxed again in r²SCAN, in our DFT code, with steps from PET-MAD (95 atoms): 124 s on 8 vCPUs (AMD EPYC).", "r²SCAN single points in our DFT code, with a search for lower electronic states (95 atoms): 553 s on 8 vCPUs (Intel Xeon).", "the phases, bands and saddle relaxed again in PBEsol, in our DFT code, with steps from PET-MAD (95 atoms): 349 s on 8 vCPUs (Intel Xeon).", "PBEsol single points in our DFT code, with a search for lower electronic states (95 atoms): 44 s on 8 vCPUs (AMD EPYC).", "the phases, bands and saddle relaxed again in LDA, in our DFT code, with steps from PET-MAD (95 atoms): 114 s on 8 vCPUs (AMD EPYC).", "LDA single points in our DFT code, with a search for lower electronic states (95 atoms): 78 s on 8 vCPUs (Intel Xeon).", "HSE06 single points in our DFT code, with a search for lower electronic states (95 atoms): 42 s on one H100."]}